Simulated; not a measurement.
{"formula": "Ni3PtO", "space_group": "Pm-3m", "property": "Bader charges", "method": {"name": "r²SCAN, with Bader's analysis of the density", "program": "our DFT code", "known_error": "In our tests on over 100 crystals, our DFT code's and VASP's mean charges of an element differed by 0.01 e in the median, and by about 0.3 e at most, in perchlorates, where our DFT code's match a calculation with all the electrons."}, "notes": ["A Bader charge is not an oxidation state: in a salt it's usually smaller, and in an alloy it also counts how the atoms share the space.", "Our own script averages the atoms' charges, and gives any maximum of the density on a bond between two like atoms of a non-metal or metalloid to those atoms.", "Electrons between the atoms, as in an electride, count as an atom's unless the density has a maximum there.", "The values leave out spin–orbit coupling.", "The remaining notes are on the crystal's structure and ground state.", "r²SCAN can give a metal moments that are too large, or that the real one lacks, and can choose the wrong order."], "caution": "The crystal's structure or ground state is in some doubt; see the notes after the results.", "structure": {"cell": {"a": 3.833}, "sites": [["Ni", "3c", 0, 0.5, 0.5], ["Pt", "1a", 0, 0, 0], ["O", "1b", 0.5, 0.5, 0.5]], "relaxed_in": "r²SCAN", "starting_structure": "a calculated one from the Alexandria database"}, "values": {"mean_charges_e": {"Ni": 0.64, "Pt": -0.79, "O": -1.12}, "mean_basin_volumes_Å3": {"Ni": 9.7, "Pt": 19.7, "O": 7.5}}, "ground_state": {"method": "r²SCAN", "program": "our DFT code", "energy_above_hull_meV_per_atom": 264, "magnetic_order": "ferrimagnetic"}, "notes_on_the_results": {"notes": ["The remaining notes are on the crystal's structure and ground state.", "In its magnetic order, a distortion strains the crystal by up to 0.6%, which is averaged out in the structure that is given."]}, "run_times": {"this_property": ["Our DFT code, r²SCAN single point with Bader charges (5 atoms, 1,458 k-points, spin-polarised): 88 s on 4 vCPUs (AMD EPYC)."]}}